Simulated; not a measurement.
{"step": "AlHF2* → AlHF* + F*", "face": "RuAl(110)", "about": "Part of a network of reactions for the thermal atomic layer deposition of RuAl on itself. The slab was cut from the crystal at rev-vdW-DF2's lattice (a = 2.993 Å), and is 6.3 Å thick, with its lowest 50% of atoms held and Al and Ru outermost. In rev-vdW-DF2 its surface energy is 42% above that of the lowest face that was tried, (100), at chemical potentials midway between those of the film's equilibria with its two neighbouring solids. In rev-vdW-DF2's tests of this slab with Cl, CO and an adatom, a finer k-mesh than the energies' moved an energy of adsorption by up to 0.007 eV (0.4%), a wider cell (where the site was the same) by 0.01 eV (0.6%), and more held layers by 0.05 eV (2.7%), where the percentages are of those energies' mean size. The clean slab has no moment in rev-vdW-DF2, but r²SCAN+rVV10 has a magnetic state that is 1 meV an atom lower, which isn't used.", "method": "Plane-wave PAW DFT in our DFT code. rev-vdW-DF2 made the structures and vibrations, from starts that learned potentials proposed, and r²SCAN+rVV10, optB88-vdW and RPBE are single points on those structures. optB88-vdW is close kin to rev-vdW-DF2, so their agreement shows little, and RPBE has no dispersion, so it binds large fragments too weakly. A star marks what is adsorbed. Each fragment is alone in its cell on a clean face, where a film that grows is crowded and rough. Energies are electronic, with no zero-point energy unless they say so. The slab is Al32Ru32, with its lowest 32 atoms held, in a cell of 1.01 nm² by 22.5 Å, with a dipole correction. Its k-mesh is 2×2 shifted for structures and 3×3 for energies, which are extrapolated from a Gaussian smearing of 0.2 eV. Each energy had a search for lower electronic states. rev-vdW-DF2's also tested for a magnet, and the other methods have spin only where it found one. Wavenumbers are with the slab held still, so by the reduced mass the stretch of a bond to one of its atoms is too low, by up to about half where that atom is much the lighter. Reactants and products are each at their lowest found, and apart, from runs that aren't among those timed here. Free molecules and solids were relaxed in rev-vdW-DF2 too, in cells and meshes of their own, and each method has one cutoff for them and the slab. Atoms count as bonded within 1.22 times the sum of their covalent radii plus 0.1 Å, and hollows of different stacking aren't told apart.", "search": "The learned potential PET-MAD began 18 scans and 40 guesses with the bonds half made, and refined the lowest, which it also tried at 24 other places. Another learned potential climbed from 32 copies of the lowest tops. DFT tried 2 of the lowest paths, and a lower one may exist. Moves between sites and conformers are taken to be faster than the step. One calculator jumped between all these structures, which is the likely cause of any warning on its trajectory's energy.", "known_errors": ["Against 15 barriers of small molecules on Ru, Rh, Ir and NiAl, derived from measurements (three are those of functionals that match molecular beams, one of them RPBE), the mean absolute error was 0.41 eV (46% of the mean size) in rev-vdW-DF2, 0.50 (55%) in r²SCAN+rVV10, 0.35 (39%) in optB88-vdW and 0.16 (18%) in RPBE. On average rev-vdW-DF2 put the 7 from the gas 0.56 eV (77%) too low, the 5 splittings on the surface 0.29 eV (31%) too low and the 3 recombinations 0.28 eV (22%) too high. In rev-vdW-DF2, 29 differences between them of over 0.2 eV (0.87 on average) were 58% off, and 86% had the right sign. So rev-vdW-DF2 missed our pass mark (0.2 eV and 25%, with differences under 50% off and 85% right in sign). RPBE met it. Trends between faces are barely tested. No measured case had a halogen, a precursor or a large ligand, or was on Mo or a silicide.", "In all 26 whole reactions that were checked against tabulated enthalpies (of metal halides, carbonyls and RuO₄), all four methods put the way from the gaseous precursor to the film too far uphill, by a mean 1.6 to 1.9 eV a molecule (47% to 57% of the mean size). Their spread doesn't show this error, and how it's shared among the steps is unknown.", "A random 162 steps were searched again on PET-MAD alone, about three times as hard and from another seed. In rev-vdW-DF2 its top was over 0.1 eV lower (about 14% of a typical barrier) in 24, and that much higher in 11. Only 10 of the lower ones were converged saddles that lead to the products, and those were at most 0.5 eV lower.", "As a test of the program alone, VASP made r²SCAN+rVV10 single points on the same structures for 1099 steps of smaller fragments without spin. Its barriers differed from our DFT code's by a mean 0.004 eV (0.6% of their mean size), and by at most 0.03."], "outcome": "The top is a saddle that was converged on DFT's forces, with a negative curvature along its mode. DFT relaxations from its two sides gave the structures before and after it. Those could stop at 0.05 eV/Å, so either may be a shelf and no true minimum.", "top_above_the_reactants_eV": {"rev-vdW-DF2": 0.49, "r²SCAN+rVV10": 0.44, "optB88-vdW": 0.51, "RPBE": 0.51, "range": "0.07 eV, 14% of their mean size (0.07 eV without RPBE)"}, "top_above_the_free_molecule_eV": {"rev-vdW-DF2": -2.21, "r²SCAN+rVV10": -2.63, "optB88-vdW": -2.13, "RPBE": -1.57, "range": "1.06 eV, 50% of their mean size (0.50 eV without RPBE)", "signs": "agree"}, "reaction_energy_eV": {"rev-vdW-DF2": 0.51, "r²SCAN+rVV10": 0.53, "optB88-vdW": 0.53, "RPBE": 0.56, "range": "0.05 eV, 9% of their mean size (0.02 eV without RPBE)", "signs": "agree"}, "rates": {"about": "By transition-state theory, at kT/h over the highest in free energy of the top and the two sides, with no tunnelling, diffusion or count of equivalent paths. Where two fragments meet, a constant is per site, and is to be multiplied by both coverages. The adsorbate's atoms vibrate harmonically on a rigid slab, with imaginary modes and those under 50 cm⁻¹ raised to that, which understates the entropy of what is loosely bound.", "°C": [200, 300, 400], "forward": {"rev-vdW-DF2_zero_point_change_to_the_top_eV": -0.03, "rev-vdW-DF2_prefactor_over_the_top_at_300_°C_per_s": "9.6e+12", "log10_rate_constant_per_s": {"rev-vdW-DF2": [8.0, 8.9, 9.6], "r²SCAN+rVV10": [8.1, 9.2, 9.9], "optB88-vdW": [7.9, 8.8, 9.5], "RPBE": [7.8, 8.7, 9.4], "range": [0.3, 0.5, 0.5], "range_without_RPBE": [0.2, 0.4, 0.4]}}, "backward": {"rev-vdW-DF2_zero_point_change_to_the_top_eV": 0.0, "rev-vdW-DF2_prefactor_over_the_top_at_300_°C_per_s": "2.8e+12", "log10_rate_constant_per_s": {"rev-vdW-DF2": [12.6, 12.6, 12.6], "r²SCAN+rVV10": [13.0, 13.1, 13.1], "optB88-vdW": [12.7, 12.6, 12.6], "RPBE": [13.0, 12.9, 12.8], "range": [0.4, 0.5, 0.5], "range_without_RPBE": [0.4, 0.5, 0.5]}}, "from_the_gas": {"about": "Of an ideal gas that is trapped at every collision, and then either leaves or takes this step, on 15 sites a nm².", "collisions_per_site_and_s_at_10_Pa": [9900.0, 9000.0, 8300.0], "log10_chance_per_collision": {"rev-vdW-DF2": [0.0, 0.0, 0.0], "r²SCAN+rVV10": [0.0, 0.0, 0.0], "optB88-vdW": [0.0, 0.0, 0.0], "RPBE": [0.0, 0.0, 0.0], "range": [0.0, 0.0, 0.0], "range_without_RPBE": [0.0, 0.0, 0.0]}}}, "in_rev-vdW-DF2": {"apart": {"AlHF2*": "Al to 2 Al and 2 Ru; F to 1 Al; H to 1 Ru", "AlHF*": "Al to 2 Al and 2 Ru; H to 1 Ru", "F*": "F to 2 Al"}, "along_the_path": {"before": {"eV_against_the_top_on_the_structures_mesh": -0.49, "parting_Al1–F2_Å": 1.8, "bonded": "Al to 2 Al and 2 Ru; F to 1 Al; H to 1 Ru"}, "top": {"eV_against_the_top_on_the_structures_mesh": 0.0, "parting_Al1–F2_Å": 2.75, "bonded": "Al to 2 Al and 2 Ru; F to 1 Al; H to 1 Ru"}, "after": {"eV_against_the_top_on_the_structures_mesh": -0.01, "parting_Al1–F2_Å": 3.07, "bonded": "Al to 2 Al and 2 Ru; F to 1 Al; H to 1 Ru"}}, "at_the_top": {"bonds_to_the_slab_Å": {"Al1–Ru(s)": [2.43, 2.49], "Al1–Al(s)": [2.76, 2.88], "F2–Al(s)": [1.78], "H4–Ru(s)": [1.67]}, "own_bonds_Å": {"Al1–F3": 1.66, "Al1–H4": 1.98}, "bader_charge_e": -0.09, "bader_charges_e": {"Al1": 1.98, "F2": -0.87, "F3": -0.87, "H4": -0.33}, "work_function_eV": {"clean": 4.91, "with_it": 5.6}, "d_band_centre_of_the_bonded_atoms_when_clean_eV": -0.83, "largest_move_of_a_slab_atom_Å": 0.13, "wavenumbers_cm-1": "92i 71 84 96 189 209 243 270 448 631 832 1748", "structure_Å": "Al1 0.00 0.00 1.92; F2 2.30 -1.49 1.64; F3 -0.17 -0.05 3.57; H4 1.32 1.45 1.67; Al(s) 1.63 -1.17 0.02; Al(s) -1.75 1.21 -0.02; Ru(s) 0.86 1.32 0.07; Ru(s) -0.96 -1.28 0.01"}}, "notes": ["No barrier was sought between the gas and its adsorbed state.", "In r²SCAN+rVV10, RPBE the top lies below the reactants or the products, so the barrier is only the rise to the higher of those."], "run_times": ["a search for a fragment's poses with the learned potential PET-MAD (68 atoms): 362 s on 16 vCPUs (AMD EPYC).", "a search for a step's saddles with the learned potential PET-MAD (68 atoms): 340 s on 16 vCPUs (AMD EPYC).", "rev-vdW-DF2 search for a saddle and its ends in our DFT code, with the learned potential PET-MAD choosing the steps (68 atoms): 319 s on 16 vCPUs (Intel Xeon).", "rev-vdW-DF2 relaxation of a slab in our DFT code (64 atoms): 22 s on 16 vCPUs (AMD EPYC).", "rev-vdW-DF2 single point on a slab in our DFT code, with a search for lower electronic states, 3 runs (64 to 68 atoms): 40 to 566 s each on 16 vCPUs (AMD EPYC, Intel Xeon).", "r²SCAN+rVV10 single point on a slab in our DFT code, with a search for lower electronic states, 2 runs (64 to 68 atoms): 60 to 121 s each on 16 vCPUs (AMD EPYC, Intel Xeon).", "optB88-vdW single point on a slab in our DFT code, with a search for lower electronic states, 2 runs (64 to 68 atoms): 46 to 61 s each on 16 vCPUs (Intel Xeon).", "RPBE single point on a slab in our DFT code, with a search for lower electronic states, 2 runs (64 to 68 atoms): 21 to 22 s each on 16 vCPUs (AMD EPYC, Intel Xeon).", "searches for saddles and their ends with a learned potential, and not DFT (68 atoms): 12 s on one shared H100.", "rev-vdW-DF2 force constants of an adsorbate by finite differences in our DFT code (68 atoms): 187 s on 16 vCPUs (AMD EPYC)."]}